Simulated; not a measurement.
{"formula": "MnInCr4Se8", "space_group": "F-43m", "property": "relaxed structure and formation energy", "method": {"name": "r²SCAN", "program": "dft", "known_error": "On magnetic metals in our tests, it missed measured formation enthalpies by 0.08 eV per atom and volumes by 2% on average. Its competing phases and elements may have used any of our builds. Put on one zero, their energies agreed within 0.13 meV per atom in nine of ten, but about one magnetic run in fifty ended in another state."}, "notes": ["A learned potential took the relaxation's first steps, and DFT finished it. No distortion of lower symmetry was looked for, except any that an order of spins or orbitals brings, so the crystal may be unstable against one.", "The hull is built from a list of measured and predicted phases of these elements, in the same method. Most of those were relaxed by a learned potential and then loosely by DFT, which in a few left the potential's cell as it was.", "In our tests the cohesive energies of 22 transition metals missed by 0.4 eV per atom on average, and a compound carries its elements' errors in proportion.", "The states at the Fermi level are averaged over about 0.1 eV.", "A label such as Se1 counts that element's sites, in the structure's order.", "Our list of phases has no other structure of this formula, so none was compared.", "Without a U, r²SCAN can turn an insulating sulfide or selenide with moments into a metal, as r²SCAN did GaV₄S₈ in our tests, though most such metals had no gap in HSE06 either.", "r²SCAN can give a metal moments that are too large, or that the real one lacks, and can choose the wrong order."], "values": {"formation_energy_eV_per_atom": -0.832, "energy_above_hull_meV_per_atom": 13, "cohesive_energy_eV_per_atom": 3.67, "band_gap_eV": 0.0, "states_at_fermi_level_per_eV_per_atom": 0.39, "unenhanced_sommerfeld_coefficient_mJ_per_K2_per_mol_of_atoms": 0.91, "density_g_per_cm3": 5.32, "volume_Å3_per_atom": 22.49, "magnetic_order": "ferromagnetic", "kind_of_order_is_decided_in_this_method": true, "net_moment_μB_per_formula_unit": 17.85, "dimensions_of_bonding": 3, "is_polar": false, "nearest_neighbours_Å": {"Mn–Se": 2.53, "Cr–Se": 2.57, "In–Se": 2.61}, "neighbours": {"Mn": "4 Se at 2.53 Å [MnSe₄ tetrahedron]", "In": "4 Se at 2.61 Å [InSe₄ tetrahedron]", "Cr": "6 Se (3 at 2.57 and 3 at 2.58 Å) [CrSe₆ octahedron, angles 82 to 96°]", "Se1": "3 Cr at 2.58 Å and 1 In at 2.61 Å", "Se2": "1 Mn at 2.53 Å and 3 Cr at 2.57 Å"}, "shortest_distances_of_other_pairs_Å": {"Cr–Cr": 3.75}, "lowest_mixture_of_other_formulas": [{"formula": "MnCr2Se4", "space_group": "Fd-3m", "share_of_atoms": 0.5, "formation_energy_eV_per_atom": -0.9, "structure_is_by_analogy": true}, {"formula": "Cr2Se3", "space_group": "R-3", "share_of_atoms": 0.357, "formation_energy_eV_per_atom": -0.834, "structure_is_from": "the Materials Project"}, {"formula": "InSe", "space_group": "P6_3/mmc", "share_of_atoms": 0.143, "formation_energy_eV_per_atom": -0.682, "structure_is_from": "the Materials Project"}], "energy_above_that_mixture_meV_per_atom": 13}, "structure": {"cell": {"a": 10.8}, "sites": [["Mn", "4a", 0, 0, 0], ["In", "4c", 0.25, 0.25, 0.25], ["Cr", "16e", 0.6272, 0.6272, 0.6272], ["Se", "16e", 0.3896, 0.3896, 0.3896], ["Se", "16e", 0.8647, 0.8647, 0.8647]], "relaxed_in": "r²SCAN", "before_relaxation": {"source": "a calculated one, made by putting other elements into a structure from the Materials Project or the Crystallography Open Database and relaxing it with the learned potential PET-OMat", "space_group": "F-43m", "cell": {"a": 10.815}, "sites": [["Mn", "4a", 0, 0, 0], ["In", "4c", 0.25, 0.25, 0.25], ["Cr", "16e", 0.6272, 0.6272, 0.6272], ["Se", "16e", 0.3908, 0.3908, 0.3908], ["Se", "16e", 0.8641, 0.8641, 0.8641]]}}, "notes_on_the_results": {"notes": ["Through its 4 Se, Mn shares corners with 12 Cr. Through its 4 Se, In shares corners with 12 Cr. Through its 6 Se, Cr shares edges with 6 Cr, and corners with 3 Mn and 3 In.", "The formation energy is relative to antiferromagnetic δ-Mn (lower in r²SCAN than its usual form), tetragonal In, antiferromagnetic bcc Cr and trigonal Se.", "The relaxed crystal is itself among the listed phases, one built by analogy with a form of CdMnCr₄Se₈.", "Its Fermi level lies about 0.7 eV above a gap of about 0.4 eV, with 1 electron between them for every 14 atoms."]}, "run_times": {"relaxation_and_ground_state": ["The learned potential PET-OMat, first guess at the structure, which DFT may not use (14 atoms): 7 s on 4 vCPUs (Intel Xeon).", "r²SCAN single point, 4 runs (14 atoms, spin-polarised): from 20 s (3×3×3 k-mesh) to 46 s (6×6×6 k-mesh, light settings) on 4 vCPUs (AMD EPYC), summing to 1.9 min.", "r²SCAN single point, 9 runs (spin-polarised): from 15 s (14 atoms, 5×5×5 k-mesh, light settings) to 54 s (28 atoms, 108 k-points, light settings) on 16 vCPUs (AMD EPYC), summing to 4.0 min.", "r²SCAN relaxation, 2 runs (14 atoms, 5×5×5 k-mesh, spin-polarised): 14 s (5 steps) and 20 s (4 steps) on 16 vCPUs (AMD EPYC).", "r²SCAN single point with band energies (14 atoms, 7×7×7 k-mesh, bands at 47 k-points, spin-polarised): 33 s on 16 vCPUs (AMD EPYC).", "Together these used 91 vCPU-minutes."]}}